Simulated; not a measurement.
{"formula": "Ca2FeN2", "space_group": "C2/m", "property": "electronic permittivity and Born charges", "method": {"name": "HSE06 perturbation theory, with the ions held, on the structure from r²SCAN, in its magnetic order", "program": "dft", "known_error": "In our tests of HSE06 on 15 magnetic insulators, beside four in which it gave no value or didn't finish, the electronic permittivity was typically 6% from the measured one, and no crystal's mean error was much over 10%, except in two compounds of Eu, whose values were 20 and 51% too high."}, "notes": ["The indices and the reflectance, at normal incidence, hold well below the gap and above the vibrations, and the polarisability is by Clausius and Mossotti's relation. A single permittivity is a mean over directions, and the single index and the reflectance follow from the mean electronic permittivity. The principal indices are listed lowest first, and the birefringence is their spread.", "Tensors have x along a and y in the plane of a and b, and a Born tensor is that of the atom at its site's listed position, with a row for each direction of the field. An element's sites are numbered in the structure's order.", "The structure's stability wasn't tested in HSE06.", "The remaining notes are on the crystal's structure and ground state.", "r²SCAN can choose the wrong magnetic order, or give one to a crystal that really has none."], "caution": "Some of these results are doubtful; see the notes after them.", "structure": {"cell": {"a": 10.835, "b": 4.957, "c": 6.778, "beta": 121}, "sites": [["Ca", "4i", 0.0393, 0, 0.2653], ["Ca", "4i", 0.3222, 0, 0.907], ["Fe", "4i", 0.3706, 0, 0.376], ["N", "4i", 0.1876, 0, 0.1117], ["N", "4i", 0.4797, 0, 0.698]], "relaxed_in": "r²SCAN", "starting_structure": "a calculated one from the Materials Project"}, "values": {"electronic_permittivity": 6.4, "refractive_index": 2.53, "principal_refractive_indices": [2.412, 2.49, 2.677], "birefringence": 0.265, "reflectance_below_the_gap": 0.188, "electronic_polarisability_Å3_per_formula_unit": 12.0, "electronic_permittivity_tensor": [[6.64, 0, 0.66], [0, 6.2, 0], [0.66, 0, 6.35]], "born_charges_e": [{"site": "Ca1", "mean": 2.42, "tensor": [[2.49, 0, 0.15], [0, 2.61, 0], [0.29, 0, 2.16]]}, {"site": "Ca2", "mean": 2.43, "tensor": [[2.21, 0, -0.26], [0, 2.58, 0], [-0.34, 0, 2.5]]}, {"site": "Fe", "mean": 0.14, "tensor": [[0.64, 0, 0.86], [0, -2.04, 0], [0.57, 0, 1.83]]}, {"site": "N1", "mean": -2.82, "tensor": [[-3.11, 0, -0.97], [0, -1.93, 0], [-0.86, 0, -3.43]]}, {"site": "N2", "mean": -2.17, "tensor": [[-2.24, 0, 0.23], [0, -1.22, 0], [0.34, 0, -3.06]]}]}, "ground_state": {"method": "r²SCAN", "program": "dft", "energy_above_hull_meV_per_atom": 0, "magnetic_order": "antiferromagnetic"}, "notes_on_the_results": {"notes": ["Where the gap without exact exchange is narrow or closed, as it is here, HSE06's electronic permittivity can be far off.", "The remaining notes are on the crystal's structure and ground state.", "Without a U, the gap in r²SCAN of a compound with moments on an open d shell can be several times too narrow."]}, "run_times": {"this_property": ["HSE06 single point (20 atoms, 30 k-points, spin-polarised): 47 s on 16 vCPUs (AMD EPYC).", "HSE06 DFPT permittivity and Born charges with their ground state (20 atoms, 30 k-points, spin-polarised): 43 min on 32 vCPUs (AMD EPYC).", "Together these used 23 vCPU-hours."]}}